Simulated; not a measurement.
{"material": "amorphous Zr₁O₁.₄₅N₀.₃₆ on GaN", "family": "amorphous insulators on GaN and silicon carbide", "design": {"channel": "GaN", "host": "Zr", "guest": "Zr", "share": 0.4, "nitrogen": 0.2}, "what": "one cell of amorphous Zr₁O₁.₄₅N₀.₃₆", "formula": "Zr36N14O51", "method": "Quenched from the melt with the learned potential PET-MAD, which also gave the vibrations, and relaxed with its cell in r²SCAN (our DFT code). The gap with vibrations is from one snapshot, so its difference from the gap at rest is noisy. A gap is at Γ. It passes over one filled level for every 20 anions, and up to as many empty ones that are spread over fewer than ten atoms. The optical permittivity is from r²SCAN in VASP.", "check_against_measurements": {"summary": "Barriers for holes were compared with 18 photoemission values from three groups, mostly of simple oxides on GaN. A change of insulator within one group's values was 0.63 eV off, against 1.03 eV for predicting no change, but among the metal oxides alone it was hardly better than predicting no change. Barriers for electrons failed the same check (1.6 eV off, no better than no change), and oxynitrides, the interface's own dipole and the other properties are unchecked.", "properties": {"barrier for holes": {"bar": "missed, with an error in a change of 0.63 eV, where 0.5 was allowed and predicting no change gives 1.03", "least_change_taken_as_resolved": "0.65 eV"}}, "failed": {"barrier for electrons": "an error in a change of 1.63 eV, against a bar of 0.50 and 1.60 for predicting no change"}}, "known_limit": "Against 12 measured cases on GaN and SiC, ten of this method's conduction edges were within about 0.8 eV, as often high as low. MgO's was about 3 eV too low, and that of an oxide of Al and Ti 1.5 eV too high. So a change in the barrier for electrons between insulators was no better than predicting none.", "caveats": ["By our own rule, a cell is partly crystallised if its cations' strongest Bragg peak is over half a perfect crystal's. Glassy ones have 0.15 to 0.4 of it, and some lie between.", "The hybrid's gaps of these glasses can miss those of real films by about 2 eV either way. Silica's is 9.9 eV against a measured 8.9 (Afanas'ev and Stesmans, 2000), and MgO's barriers on GaN are 2.3 eV for holes and 0.1 for electrons, against a measured 1.2 and 2.8 (Supardan and colleagues, 2019)."], "quench_ps": 13.8, "partly_crystallised": false, "density_g_cm3": 5.252, "optical_permittivity_zz": 5.222, "gap_ev": {"r2scan": 3.228, "hse06": 4.058, "dielectric_dependent_pbe0": 4.337, "dielectric_dependent_pbe0_with_vibrations": 4.419}, "cations": {"Zr": {"anions_around": 6.028, "median_bond_angstrom": 2.13}}, "largest_force_left_ev_angstrom": 0.023, "structure_from_learned_potential": {"lattice_angstrom": [[11.134, 0.0, 0.0], [0.0, 11.134, 0.0], [0.0, 0.0, 11.134]], "sites_fractional": [["O", 0.5864, 0.4971, 0.5016], ["Zr", 0.8907, 0.0375, 0.2155], ["Zr", 0.7728, 0.5647, 0.971], ["Zr", 0.7602, 0.5548, 0.4782], ["O", 0.3538, 0.5568, 0.1027], ["O", 0.2527, 0.2243, 0.7902], ["O", 0.6805, 0.2164, 0.5267], ["Zr", 0.5978, 0.3443, 0.6192], ["Zr", 0.1354, 0.9169, 0.1541], ["Zr", 0.5542, 0.9556, 0.0204], ["O", 0.0811, 0.4486, 0.5595], ["N", 0.8414, 0.2086, 0.1734], ["Zr", 0.3678, 0.1492, 0.5173], ["Zr", 0.407, 0.5035, 0.4339], ["O", 0.7849, 0.0587, 0.3594], ["O", 0.2101, 0.9967, 0.0168], ["O", 0.4598, 0.8232, 0.133], ["O", 0.3605, 0.3815, 0.3084], ["Zr", 0.3566, 0.8939, 0.6098], ["N", 0.9492, 0.8609, 0.1727], ["Zr", 0.8593, 0.8372, 0.0058], ["Zr", 0.929, 0.7011, 0.2636], ["O", 0.6106, 0.6078, 0.0735], ["O", 0.1957, 0.2327, 0.5155], ["N", 0.8984, 0.6463, 0.0873], ["Zr", 0.4787, 0.5092, 0.9718], ["O", 0.2745, 0.8734, 0.2713], ["Zr", 0.577, 0.0698, 0.7802], ["O", 0.9561, 0.2157, 0.6862], ["Zr", 0.6202, 0.7298, 0.2098], ["N", 0.1118, 0.4597, 0.0419], ["O", 0.8515, 0.2893, 0.8783], ["Zr", 0.6787, 0.289, 0.9549], ["O", 0.5922, 0.882, 0.3117], ["O", 0.3413, 0.464, 0.8467], ["N", 0.2995, 0.5337, 0.5862], ["N", 0.0535, 0.3639, 0.2569], ["Zr", 0.9409, 0.1176, 0.8492], ["O", 0.2338, 0.0017, 0.5131], ["O", 0.8013, 0.4383, 0.6223], ["N", 0.4231, 0.3214, 0.5705], ["O", 0.0097, 0.7978, 0.9106], ["Zr", 0.6089, 0.825, 0.4865], ["O", 0.5842, 0.2894, 0.281], ["O", 0.2185, 0.7551, 0.6087], ["O", 0.3726, 0.1351, 0.3334], ["Zr", 0.2042, 0.341, 0.9306], ["O", 0.7337, 0.6964, 0.5948], ["O", 0.4841, 0.6524, 0.846], ["Zr", 0.1037, 0.824, 0.7601], ["O", 0.2846, 0.8779, 0.7841], ["N", 0.5907, 0.8988, 0.8473], ["Zr", 0.9814, 0.3806, 0.418], ["N", 0.4193, 0.0603, 0.6772], ["O", 0.697, 0.8613, 0.0967], ["O", 0.0809, 0.0072, 0.7907], ["O", 0.4788, 0.6528, 0.3213], ["N", 0.2314, 0.5892, 0.3422], ["O", 0.0302, 0.7775, 0.4064], ["Zr", 0.9528, 0.3288, 0.0919], ["N", 0.4833, 0.758, 0.6223], ["O", 0.1588, 0.7248, 0.1168], ["O", 0.4365, 0.0655, 0.9192], ["O", 0.6044, 0.2585, 0.7784], ["O", 0.0555, 0.2274, 0.9671], ["Zr", 0.2336, 0.3634, 0.6452], ["Zr", 0.0612, 0.6224, 0.9775], ["Zr", 0.2739, 0.0508, 0.8504], ["Zr", 0.3339, 0.638, 0.7364], ["N", 0.7306, 0.9278, 0.5642], ["Zr", 0.1307, 0.6296, 0.4969], ["Zr", 0.4321, 0.9649, 0.2864], ["O", 0.5207, 0.3405, 0.042], ["Zr", 0.8211, 0.0961, 0.5742], ["O", 0.6523, 0.1117, 0.9651], ["Zr", 0.088, 0.0862, 0.4472], ["O", 0.9688, 0.9829, 0.5436], ["O", 0.1121, 0.4087, 0.78], ["Zr", 0.7422, 0.2377, 0.328], ["O", 0.2875, 0.3004, 0.0944], ["O", 0.9345, 0.2087, 0.4526], ["Zr", 0.4393, 0.2478, 0.1917], ["N", 0.7593, 0.7106, 0.3506], ["O", 0.8029, 0.4054, 0.3702], ["O", 0.9491, 0.5723, 0.4286], ["O", 0.9871, 0.7379, 0.6482], ["O", 0.8933, 0.0164, 0.9977], ["O", 0.7821, 0.0736, 0.7526], ["Zr", 0.2109, 0.4373, 0.2034], ["O", 0.1814, 0.6642, 0.8339], ["O", 0.463, 0.9589, 0.4686], ["O", 0.7634, 0.725, 0.8795], ["Zr", 0.9326, 0.3902, 0.7432], ["Zr", 0.3204, 0.6976, 0.2114], ["Zr", 0.8869, 0.816, 0.5273], ["N", 0.0675, 0.0521, 0.2712], ["O", 0.9259, 0.5303, 0.8688], ["O", 0.7886, 0.408, 0.0634], ["O", 0.4964, 0.0737, 0.1552], ["O", 0.6411, 0.4666, 0.8765], ["Zr", 0.6192, 0.7473, 0.7632]]}, "structure_after_r2scan": {"lattice_angstrom": [[10.978, -0.16, 0.363], [-0.16, 11.487, 0.557], [0.363, 0.557, 10.812]], "sites_fractional": [["O", 0.5863, 0.4991, 0.4796], ["Zr", 0.8835, 0.0348, 0.1984], ["Zr", 0.7767, 0.5794, 0.9664], ["Zr", 0.7651, 0.5395, 0.4451], ["O", 0.3471, 0.5587, 0.1029], ["O", 0.2453, 0.2461, 0.8036], ["O", 0.6565, 0.1608, 0.5668], ["Zr", 0.6103, 0.3336, 0.5878], ["Zr", 0.1296, 0.9141, 0.1686], ["Zr", 0.5512, 0.9763, 0.0164], ["O", 0.0643, 0.4695, 0.5521], ["N", 0.7963, 0.2065, 0.1584], ["Zr", 0.3824, 0.1672, 0.4982], ["Zr", 0.4057, 0.4914, 0.4277], ["O", 0.7781, 0.0453, 0.3657], ["O", 0.2077, 0.999, 0.0221], ["O", 0.454, 0.8338, 0.1301], ["O", 0.3546, 0.3692, 0.3086], ["Zr", 0.3788, 0.9088, 0.6232], ["N", 0.9406, 0.8676, 0.1686], ["Zr", 0.8728, 0.852, 0.9883], ["Zr", 0.9375, 0.6901, 0.2421], ["O", 0.6137, 0.612, 0.0769], ["O", 0.2012, 0.228, 0.514], ["N", 0.8961, 0.671, 0.0661], ["Zr", 0.4885, 0.5079, 0.9812], ["O", 0.2622, 0.853, 0.2877], ["Zr", 0.5647, 0.1109, 0.7708], ["O", 0.0212, 0.2778, 0.6841], ["Zr", 0.6184, 0.7364, 0.1976], ["N", 0.0988, 0.4701, 0.0584], ["O", 0.8501, 0.3044, 0.8574], ["Zr", 0.6988, 0.2942, 0.982], ["O", 0.5704, 0.8615, 0.3262], ["O", 0.3614, 0.4651, 0.8623], ["N", 0.3022, 0.5297, 0.5873], ["N", 0.0504, 0.3312, 0.2888], ["Zr", 0.956, 0.1483, 0.8386], ["O", 0.2168, 0.9821, 0.5466], ["O", 0.8201, 0.4295, 0.6003], ["N", 0.4253, 0.328, 0.5595], ["O", 0.0221, 0.8162, 0.8779], ["Zr", 0.6288, 0.7814, 0.4839], ["O", 0.5264, 0.2193, 0.3454], ["O", 0.2493, 0.7593, 0.6086], ["O", 0.3016, 0.1109, 0.3274], ["Zr", 0.201, 0.3646, 0.9363], ["O", 0.7614, 0.6592, 0.5731], ["O", 0.5022, 0.6534, 0.8502], ["Zr", 0.1097, 0.8702, 0.7093], ["O", 0.2709, 0.8994, 0.7873], ["N", 0.5708, 0.9297, 0.8326], ["Zr", 0.9612, 0.3497, 0.4559], ["N", 0.4061, 0.0839, 0.6778], ["O", 0.6968, 0.8787, 0.0809], ["O", 0.088, 0.0427, 0.7765], ["O", 0.4722, 0.6442, 0.3068], ["N", 0.2331, 0.5748, 0.3432], ["O", 0.0264, 0.7396, 0.4024], ["Zr", 0.9577, 0.3326, 0.1204], ["N", 0.4932, 0.7593, 0.6237], ["O", 0.1391, 0.7228, 0.1292], ["O", 0.4309, 0.0924, 0.9206], ["O", 0.6019, 0.2878, 0.7653], ["O", 0.0457, 0.2499, 0.9831], ["Zr", 0.2144, 0.3504, 0.6445], ["Zr", 0.0703, 0.6374, 0.963], ["Zr", 0.2699, 0.0662, 0.8443], ["Zr", 0.3539, 0.6291, 0.7354], ["N", 0.7324, 0.8782, 0.5875], ["Zr", 0.1582, 0.6312, 0.5109], ["Zr", 0.4146, 0.9546, 0.2972], ["O", 0.5331, 0.3365, 0.0766], ["Zr", 0.8116, 0.0472, 0.5717], ["O", 0.6556, 0.1252, 0.9542], ["Zr", 0.1098, 0.0866, 0.4365], ["O", 0.9791, 0.9464, 0.5644], ["O", 0.1274, 0.4445, 0.7828], ["Zr", 0.7057, 0.2029, 0.3297], ["O", 0.2761, 0.3085, 0.1011], ["O", 0.9454, 0.1695, 0.4845], ["Zr", 0.4106, 0.2365, 0.1961], ["N", 0.7529, 0.7004, 0.3281], ["O", 0.7661, 0.3446, 0.4078], ["O", 0.9244, 0.5238, 0.3471], ["O", 0.0195, 0.7155, 0.6493], ["O", 0.9054, 0.0326, 0.9928], ["O", 0.8193, 0.0822, 0.7447], ["Zr", 0.2013, 0.4363, 0.2213], ["O", 0.2173, 0.6681, 0.8479], ["O", 0.4592, 0.9946, 0.4653], ["O", 0.7674, 0.7487, 0.871], ["Zr", 0.9441, 0.4293, 0.738], ["Zr", 0.3176, 0.6943, 0.2025], ["Zr", 0.9051, 0.7826, 0.5374], ["N", 0.0496, 0.0464, 0.2673], ["O", 0.935, 0.5569, 0.8579], ["O", 0.8122, 0.4243, 0.0697], ["O", 0.4858, 0.073, 0.1638], ["O", 0.6566, 0.4647, 0.8974], ["Zr", 0.6249, 0.7878, 0.767]]}, "run_times": ["r²SCAN and HSE06 on the channel's crystal in our DFT code (4 atoms): 11 s on 16 vCPUs (Intel Xeon).", "melt, quench and vibrations of the glass with PET-MAD, 6 runs (101 atoms): 2,112 to 2,162 s each on 4 vCPUs (AMD EPYC).", "r²SCAN relaxation of the glass in our DFT code, 6 runs (101 atoms): 88 to 740 s each on 16 vCPUs (AMD EPYC).", "levels of the glass in our DFT code, once with HSE06 and twice with dielectric-dependent PBE0, 6 runs (101 atoms): 194 to 850 s each on 16 vCPUs (AMD EPYC, Intel Xeon).", "melt and quench of the insulator on the channel with PET-MAD, 10 runs (283 atoms): 1,457 to 4,417 s each on 16 vCPUs (AMD EPYC).", "r²SCAN relaxation of the stack in our DFT code, 10 runs (373 atoms): 389 to 956 s each on 16 vCPUs (AMD EPYC, Intel Xeon)."]}